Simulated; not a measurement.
{"formula": "HgSe", "space_group": "Pmmn", "property": "relaxed structure and formation energy", "method": {"name": "r²SCAN+rVV10", "program": "our DFT code", "known_error": "On layered crystals in our tests, it missed measured formation enthalpies by 0.08 eV per atom and volumes by 1.9% on average. Its competing phases and elements may have used any of our builds. Put on one zero, their energies agreed within 0.13 meV per atom in nine of ten, but about one magnetic run in fifty ended in another state."}, "notes": ["The values with spin–orbit coupling rest on a further run, with no atom moved. All the others leave it out. In our tests on six compounds, our DFT code and VASP differed by 0.01 eV per atom on average in the coupling's effect on the formation energy.", "The hull is built from a list of measured and predicted phases of these elements, in the same method. Most of those were relaxed by a learned potential and then loosely by DFT, which in a few left the potential's cell as it was.", "A label such as Hg1 counts that element's sites, in the structure's order."], "caution": "Some of these results are doubtful; see the notes after them.", "values": {"formation_energy_eV_per_atom": -0.176, "energy_above_hull_meV_per_atom": 77, "cohesive_energy_eV_per_atom": 1.9, "band_gap_eV": 0.0, "states_at_fermi_level_per_eV_per_atom": 0.001, "unenhanced_sommerfeld_coefficient_mJ_per_K2_per_mol_of_atoms": 0.004, "density_g_per_cm3": 8.33, "volume_Å3_per_atom": 27.87, "magnetic_order": "none", "formation_energy_with_spin_orbit_eV_per_atom": -0.188, "band_gap_with_spin_orbit_eV": 0.0, "states_at_fermi_level_with_spin_orbit_per_eV_per_atom": 0.002, "dimensions_of_bonding": 2, "is_polar": false, "nearest_neighbours_Å": {"Hg–Se": 2.61}, "neighbours": {"Hg1": "4 Se (2 at 2.66 and 2 at 2.70 Å) [HgSe₄ tetrahedron, angles 105 to 128°]", "Hg2": "4 Se (1 at 2.61, 2 at 2.62 and 1 at 3.17 Å) [HgSe₄, with angles of 89, 102, 112 and 121°]", "Se1": "4 Hg (2 at 2.61 and 2 at 2.70 Å)", "Se2": "4 Hg (2 at 2.62, 1 at 2.66 and 1 at 3.17 Å)"}, "shortest_distances_of_other_pairs_Å": {"Hg–Hg": 3.63}, "lowest_mixture_of_other_formulas": [{"formula": "Hg2Se", "space_group": "C2/c", "share_of_atoms": 0.5, "formation_energy_eV_per_atom": -0.123, "structure_is_from": "our own calculations"}, {"formula": "HgSe2", "space_group": "Pa-3", "share_of_atoms": 0.5, "formation_energy_eV_per_atom": -0.07, "structure_is_by_analogy": true}], "energy_above_that_mixture_meV_per_atom": -80}, "measured": ["Measured on HgSe (F-43m): band gap 0.0 eV (zero-gap material).", "Measured on HgSe (F-43m): cohesive energy 344 kJ/mol, or 1.78 eV per atom (heats of formation).", "Measured on HgSe (F-43m): cohesive energy 80 kcal/mol, or 1.73 eV per atom.", "Measured on HgSe (F-43m): cohesive energy 344 kJ/mol (heats of formation).", "Measured on HgSe (F-43m): density 8.25 g/cm³ (300 K).", "Measured on HgSe (tiemannite, F-43m): density 8.24 g/cm³ (calculated from X-ray cell).", "Measured on HgSe (α, F-43m): formation enthalpy -57.011 kJ/mol (298 K).", "Measured on HgSe (sphalerite, F-43m): formation enthalpy -0.304 eV/atom.", "Measured on HgSe (F-43m): formation enthalpy -10.35 kcal/mol (298 K).", "Measured on HgSe (F-43m): volume 28.15 Å³/atom (diffraction).", "Measured on HgSe (F-43m): volume 28.07 Å³/atom (diffraction).", "Measured on HgSe (F-43m): volume 27.98 Å³/atom (diffraction)."], "structure": {"origin_choice": 2, "cell": {"a": 4.344, "b": 12.876, "c": 5.981}, "sites": [["Hg", "2a", 0.25, 0.25, 0.0054], ["Hg", "4e", 0.25, 0.6089, 0.577], ["Se", "2b", 0.25, 0.75, 0.263], ["Se", "4e", 0.25, 0.064, 0.1987]], "relaxed_in": "r²SCAN+rVV10", "before_relaxation": {"source": "a calculated one from the Alexandria database", "space_group": "Pmmn", "origin_choice": 2, "cell": {"a": 4.422, "b": 13.995, "c": 6.488}, "sites": [["Hg", "2a", 0.25, 0.25, 0.1034], ["Hg", "4e", 0.25, 0.6165, 0.434], ["Se", "2b", 0.25, 0.75, 0.1418], ["Se", "4e", 0.25, 0.0902, 0.3392]]}}, "notes_on_the_results": {"notes": ["DFT reaches this structure both by itself and after a learned potential has taken the relaxation's first steps. No distortion of lower symmetry was looked for, except any that an order of spins or orbitals brings, so the crystal may be unstable against one.", "The states at the Fermi level are averaged over about 0.1 eV. The mesh of k-points doesn't resolve so few, so they and the Sommerfeld coefficient are only rough.", "The crystal's relaxation moved far from the starting structure.", "Through its 4 Se, Hg1 shares corners with 12 Hg (Hg–Se–Hg 91 to 160°). Through its 4 Se, Hg2 shares edges with 2 Hg, and corners with 8 Hg (Hg–Se–Hg 88 to 160°).", "The strongest bonds, judged by their lengths, form layers, and the shortest contact between those is Hg–Se at 3.17 Å.", "The formation energy is relative to solid Hg and trigonal Se.", "The crystal lies 77 meV per atom above another structure of this formula, one from the Materials Project in space group P3_221. That structure has a formation energy of −0.254 eV per atom and 26.2 Å³ per atom, and is listed with 6 atoms in its primitive cell. On its own mesh of k-points, that structure's gap is 1.1 eV in r²SCAN+rVV10. The Materials Project or the COD lists a sample in that space group.", "Another structure of this formula, a measured one (COD 9000047) in space group F-43m, lies 53 meV per atom below the crystal.", "This formula's usual form at room temperature is the measured one in space group F-43m, though that isn't the lowest in this calculation.", "No lower state came from starting with parallel spins.", "Any gap is under 0.05 eV, as the valence and conduction bands touch or nearly do. They are at most 0.04 eV apart.", "With spin–orbit coupling it has no gap, as the valence and conduction bands touch.", "Its bands, in r²SCAN+rVV10, touch or overlap only slightly, and that functional can close a real gap."]}, "run_times": {"relaxation_and_ground_state": ["The learned potential PET-MAD, first guess at the structure, which DFT may not use (12 atoms): 19 s on 4 vCPUs (AMD EPYC).", "Our DFT code, r²SCAN+rVV10 single point, 3 runs (12 atoms): from 15 s (96 k-points, light settings) to 19 s (24 k-points, spin-polarised) on 4 vCPUs (AMD EPYC), summing to 52 s.", "Our DFT code, r²SCAN+rVV10 single point, 2 runs (12 atoms, 96 k-points, spin-polarised, light settings): 10 to 12 s each on 16 vCPUs (AMD EPYC).", "Our DFT code, r²SCAN+rVV10 relaxation, 5 runs (12 atoms): from 9 s (48 k-points, 4 steps) to 21 s (60 k-points, 12 steps) on 16 vCPUs (AMD EPYC), summing to 75 s.", "Our DFT code, r²SCAN+rVV10 single point with band energies, 2 runs (12 atoms, 140 k-points): 28 s (bands at 422 k-points) and 30 s (bands at 152 k-points) on 16 vCPUs.", "Our DFT code, r²SCAN+rVV10 single point with band energies (12 atoms, 140 k-points, bands at 4 k-points): 22 s on 4 vCPUs (AMD EPYC).", "Our DFT code, r²SCAN+rVV10 single point with density of states (12 atoms, 64 k-points, 512-point k-mesh for the density of states): 21 s on 16 vCPUs (AMD EPYC).", "Our DFT code, r²SCAN+rVV10+SOC single point with density of states (12 atoms, 64 k-points, 512-point k-mesh for the density of states): 4.6 min on 16 vCPUs (AMD EPYC).", "Our DFT code, r²SCAN+rVV10+SOC single point with band energies (12 atoms, 64 k-points, bands at 12 k-points): 18 s on 16 vCPUs (AMD EPYC).", "Together these used 2.2 vCPU-hours."]}}